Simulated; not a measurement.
{"formula": "Ca2AtCl3", "space_group": "C2/m", "property": "one free layer's structure and bands, and the energy to peel it off the crystal", "method": {"name": "r²SCAN+rVV10, with HSE06 for the gap that is marked so", "program": "dft", "known_error": "In our tests its exfoliation energies lay within the wide scatter of measurements for three crystals and 35% under the one measurement for a fourth, the gaps of 11 monolayers were on average a fifth narrower than tunnelling spectra give on a substrate (which itself narrows them), and the ionisation energies of three dichalcogenides were within 0.15 eV of the usual values on a substrate, so that with the narrow gaps their affinities came out 0.4 to 0.6 eV too large, while wide-gap BN's ionisation energy was 1.5 eV too small. Those tests were all without HSE06."}, "notes": ["X lies along the layer's a, and Y along its b.", "The layer's other figures leave out spin–orbit coupling.", "The layer was relaxed with about 14 Å of vacuum between its images, keeping its symmetry, and wasn't tested for distortions or unstable vibrations. Its cell is converged to about 0.3% by its stress, with any steps made between relaxations in fixed cells.", "The space group and the ground state are the bulk crystal's, as are the sizes of the errors in the later notes, though their warnings about the method hold for the layer too.", "The remaining notes are on the crystal's structure and ground state.", "Nearly all the compounds of At from which the hull is built are copies of like elements' compounds, so a missing competing phase is likelier than usual.", "Spin–orbit coupling, left out unless a result names it, is strong in At. In our r²SCAN tests it raised four astatides' formation energies by 0.2 eV per At atom, lowered KAtF₄'s by as much, and narrowed the astatides' gaps by up to 0.9 eV.", "The gap of a halide in r²SCAN+rVV10 is typically 25 to 35% too narrow, by our tests.", "With spin–orbit coupling a gap in r²SCAN+rVV10 is usually too narrow, so it needn't be nearer the real one than the gap without."], "caution": "Some of these results are doubtful; see the notes after them.", "structure": {"free_layer": {"layer_group_in_its_standard_setting": "p2_1/m11", "cell": {"a": 4.207, "b": 14.309, "gamma": 90.0}, "columns": ["element", "x", "y", "height_Å"], "atoms": [["Ca", 0.75, 0.1215, -0.213], ["Ca", 0.25, 0.3781, -0.184], ["Ca", 0.75, 0.6219, 0.184], ["Ca", 0.25, 0.8785, 0.213], ["At", 0.75, 0.2942, -2.281], ["At", 0.25, 0.7058, 2.281], ["Cl", 0.25, 0.0301, -1.439], ["Cl", 0.25, 0.5549, -1.269], ["Cl", 0.75, 0.7908, -1.079], ["Cl", 0.25, 0.2092, 1.079], ["Cl", 0.75, 0.4451, 1.269], ["Cl", 0.75, 0.9699, 1.439]], "relaxed_in": "r²SCAN+rVV10"}, "bulk_crystal": {"cell": {"a": 14.814, "b": 4.214, "c": 14.409, "beta": 119.91}, "sites": [["Ca", "4i", 0.255, 0, 0.1262], ["Ca", "4i", 0.2473, 0, 0.6193], ["At", "4i", 0.0935, 0, 0.2125], ["Cl", "4i", 0.1447, 0, 0.7334], ["Cl", "4i", 0.3576, 0, 0.5103], ["Cl", "4i", 0.352, 0, 0.0081]], "relaxed_in": "r²SCAN+rVV10", "starting_structure": "a guess, made by putting other elements into another crystal's structure, with its cell estimated from like compounds, by learned potentials and a fit to DFT's volumes"}}, "values": {"exfoliation_energy_meV_per_Å2": 7.8, "exfoliation_energy_meV_per_atom": 39, "layer_band_gap_eV": 4.1, "layer_gap_is_direct": null, "layer_least_direct_gap_eV": 4.11, "layer_least_direct_gap_at": "Γ", "layer_band_gap_hse06_eV": 4.81, "layer_band_gap_with_spin_orbit_eV": 3.65, "layer_ionisation_energy_eV": 6.35, "layer_electron_affinity_eV": 2.25, "layer_magnetic_order": "none", "layer_thickness_between_outermost_nuclei_Å": 4.56, "layer_strain_when_freed_percent": {"least": -0.7, "greatest": -0.2}, "layer_spacing_in_the_crystal_Å": 6.42, "shortest_contact_between_layers_Å": 3.92}, "ground_state": {"method": "r²SCAN+rVV10", "program": "dft", "energy_above_hull_meV_per_atom": 45, "magnetic_order": "none"}, "notes_on_the_results": {"notes": ["The layer's gap comes out indirect, with its valence top at Γ and its conduction bottom at X, but by under 0.1 eV, too little for the method to settle.", "In HSE06, by the DFT code, at the same positions and without spin–orbit coupling, the layer's gap is 4.81 eV, direct or nearly so. The crystal's gap in HSE06 is 4.55 eV.", "In the DFT code's r²SCAN+rVV10, the layer's gap is 3.65 eV with spin–orbit coupling and 4.10 eV without.", "The shortest contact between the crystal's layers is At–Cl, which may be partly a chemical bond, unlike those in the van der Waals crystals of our tests."]}, "run_times": {"this_property": ["r²SCAN+rVV10 single point, 12 runs (12 atoms): from 53 s to 1.9 min (both of those: 60 k-points) on 4 vCPUs (Intel Xeon), summing to 18 min.", "r²SCAN+rVV10 single point (12 atoms, 60 k-points): 21 s on 16 vCPUs (Intel Xeon).", "r²SCAN+rVV10 relaxation in a fixed cell, 4 runs (12 atoms, 12 k-points, cell with vacuum): from 62 s (4 steps) to 2.1 min (7 steps) on 16 vCPUs (Intel Xeon), summing to 6.0 min.", "r²SCAN+rVV10 single point with band energies, 6 runs (12 atoms, cell with vacuum): from 38 s to 65 s (both of those: 8 k-points, bands at 43 k-points) on 16 vCPUs (Intel Xeon), summing to 5.3 min.", "HSE06 single point with band energies (12 atoms, 6 k-points, bands at 2 k-points, cell with vacuum): 47 s on 32 vCPUs (Intel Xeon).", "HSE06 single point with band energies (12 atoms, 24 k-points, bands at 2 k-points): 46 s on 16 vCPUs (Intel Xeon).", "r²SCAN+rVV10+SOC single point with band energies, 2 runs (12 atoms, 6 k-points, cell with vacuum): 3.0 min (bands at 13 k-points) and 7.3 min (with a search for the band edges over many further k-points) on 16 vCPUs (Intel Xeon).", "Together these used 7.6 vCPU-hours."]}}